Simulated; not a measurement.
{"formula": "AgInGa4Te8", "space_group": "C2", "property": "surface energy and band edges", "of": {"face": "(0 0 1)", "terminations": ["Te, with AgGa at 0.10 Å beneath it as cut", "Te, with Ga at 0.10 Å, Te at 0.19 Å and Te at 2.17 Å beneath it as cut"]}, "method": {"name": "r²SCAN+rVV10 on a slab, with HSE06 for the band edges that are marked so", "program": "dft", "known_error": "In our tests on ten faces, ionisation energies were on average 0.4 eV off in HSE06 and 0.8 in r²SCAN, and up to 1.1 and 1.7 too low (MgO), and seven faces' affinities 0.3 and 0.4 eV off on average, and up to 0.9 and 1.2; the surface energy is untested."}, "notes": ["The cut breaks 3.9 Ga–Te (2.61 to 2.69 Å) and 2.0 Ag–Te (2.75 Å) bonds per nm², for the two new faces together.", "The slab's two sides differ, so its energy and stress are their means, and any pair of numbers is in the order of the terminations.", "The slab is bare and stoichiometric. A learned potential (PET-OMat) chose its cut and starting positions, from which r²SCAN+rVV10 relaxed it, with its middle held. A reconstruction may have been missed.", "The remaining notes are on the crystal's structure and ground state.", "r²SCAN+rVV10 puts Cu's and Ag's filled d levels too high, so such a compound's gap is typically 0.6 to 1.1 eV too narrow, and can close.", "With spin–orbit coupling a gap in r²SCAN+rVV10 is usually too narrow, so it needn't be nearer the real one than the gap without."], "values": {"mean_surface_energy_J_per_m2": 0.46, "ionisation_energy_eV": [5.61, 5.04], "electron_affinity_eV": [5.05, 4.47], "ionisation_energy_hse06_eV": [5.89, 5.24], "electron_affinity_hse06_eV": [4.95, 4.3], "mean_tensile_surface_stress_averaged_over_directions_N_per_m": 0.2, "outer_atoms_move_out_from_slab_middle_A": [{"Te": -0.04}, {"Te": 0.03}]}, "structure": {"cell": {"a": 8.652, "b": 11.828, "c": 8.65, "beta": 90.25}, "sites": [["Ag", "2a", 0, 0, 0], ["In", "2b", 0, 0.5052, 0.5], ["Ga", "2a", 0, 0.5145, 0], ["Ga", "2b", 0, 0.99, 0.5], ["Ga", "4c", 0.2379, 0.7528, 0.2463], ["Te", "4c", 0.0079, 0.366, 0.2352], ["Te", "4c", 0.0204, 0.8635, 0.7429], ["Te", "4c", 0.2319, 0.1395, 0.4861], ["Te", "4c", 0.2452, 0.6398, 0.9879]], "relaxed_in": "r²SCAN+rVV10", "starting_structure": "a guess, made by putting other elements into another crystal's structure, and relaxing or resizing it with learned potentials", "slab": {"atoms": 42, "thickness_A": 25.9, "surface_cell": {"a": 7.33, "b": 7.33, "gamma": 107.6}}}, "ground_state": {"method": "r²SCAN+rVV10", "program": "dft", "energy_above_hull_meV_per_atom": 0, "magnetic_order": "none"}, "notes_on_the_results": {"notes": ["The values leave out spin–orbit coupling, which takes the crystal's gap from 0.57 to 0.39 eV, and can move both band edges.", "Another cut of this face gives 0.56 J/m², as the mean of its two sides."]}, "run_times": {"this_property": ["The learned potential PET-OMat, first guess at the structure, which DFT may not use (14 atoms): 9 s on 4 vCPUs (AMD EPYC).", "The learned potential PET-OMat, screening and relaxations of candidate slabs, 4 runs (at most 128 atoms): from 63 s (1 face) to 6.2 min (17 faces) on 16 vCPUs, summing to 11 min.", "r²SCAN+rVV10 relaxation in a fixed cell, 6 runs (cell with vacuum): from 82 s (42 atoms, 6 k-points, 6 steps) to 10 min (84 atoms, 8 k-points, 7 steps) on 16 vCPUs (Intel Xeon), summing to 25 min.", "r²SCAN+rVV10 single point, 28 runs: from 18 s (28 atoms, 32 k-points) to 14 min (84 atoms, 32 k-points, cell with vacuum) on 16 vCPUs, summing to 60 min.", "r²SCAN+rVV10 single point with band energies, 3 runs (cell with vacuum): from 2.1 min (42 atoms, 16 k-points, bands at 20 k-points) to 12 min (70 atoms, 12 k-points, bands at 14 k-points) on 16 vCPUs (Intel Xeon), summing to 25 min.", "r²SCAN+rVV10 single point with band energies, 2 runs (14 atoms, bands at 1 k-point): 66 s (48 k-points) and 70 s (45 k-points) on 4 vCPUs (Intel Xeon).", "HSE06 single point with band energies (14 atoms, 45 k-points, bands at 2 k-points): 3.5 min on 32 vCPUs (Intel Xeon).", "HSE06 single point (14 atoms, 45 k-points): 3.7 min on 32 vCPUs (AMD EPYC).", "HSE06 single point, 3 runs (cell with vacuum): from 3.5 min (42 atoms, 4 k-points) to 18 min (56 atoms, 6 k-points) on 16 vCPUs (Intel Xeon), summing to 26 min.", "Together these used 43 vCPU-hours.", "These runs were for 6 cuts of its faces together."]}}